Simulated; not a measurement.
{"formula": "Zr2TiNi2Pd2As4", "space_group": "Pm", "property": "relaxed structure and formation energy", "method": {"name": "r²SCAN", "program": "dft", "known_error": "On compounds other than oxides and halides in our tests, it missed measured formation enthalpies by 0.06 eV per atom and volumes by 1.6% on average. Its competing phases and elements may have used any of our builds. Put on one zero, their energies agreed within 0.13 meV per atom in nine of ten, but about one magnetic run in fifty ended in another state."}, "notes": ["A learned potential took the relaxation's first steps, and DFT finished it. No distortion of lower symmetry was looked for, except any that an order of spins or orbitals brings, so the crystal may be unstable against one.", "The hull is built from a list of measured and predicted phases of these elements, in the same method. Most of those were relaxed by a learned potential and then loosely by DFT, which in a few left the potential's cell as it was.", "In our tests the cohesive energies of 22 transition metals missed by 0.4 eV per atom on average, and a compound carries its elements' errors in proportion.", "The states at the Fermi level are averaged over about 0.1 eV.", "A label such as Zr1 counts that element's sites, in the structure's order.", "The formation energy is relative to ω-Zr (lower in r²SCAN than its usual form), ω-Ti (lower in r²SCAN than its usual form), ferromagnetic fcc Ni, fcc Pd (ferromagnetic in r²SCAN, unlike the real metal; the moments lower that metal by about 10 meV per Pd atom) and black As (not its usual form).", "Our list of phases has no other structure of this formula, so none was compared."], "values": {"formation_energy_eV_per_atom": -0.857, "energy_above_hull_meV_per_atom": 14, "cohesive_energy_eV_per_atom": 4.95, "band_gap_eV": 0.0, "states_at_fermi_level_per_eV_per_atom": 0.14, "unenhanced_sommerfeld_coefficient_mJ_per_K2_per_mol_of_atoms": 0.34, "density_g_per_cm3": 7.82, "volume_Å3_per_atom": 16.6, "magnetic_order": "none", "dimensions_of_bonding": 3, "is_polar": true, "nearest_neighbours_Å": {"Ni–As": 2.36, "Pd–As": 2.5, "Ti–As": 2.5, "Zr–As": 2.71, "Zr–Ni": 2.72}, "neighbours": {"Zr1": "3 Ni (1 at 2.73 and 2 at 2.83 Å), 5 As (2 at 2.73, 1 at 2.85 and 2 at 2.89 Å), 3 Pd (2 at 2.93 and 1 at 3.23 Å), 2 Ti at 3.30 and 3.41 Å and 2 Zr at 3.49 Å [1 more As at 3.51 Å]", "Zr2": "5 As (2 at 2.71, 2 at 2.85 and 1 at 2.87 Å), 3 Ni (1 at 2.72 and 2 at 2.85 Å), 3 Pd (2 at 2.95 and 1 at 3.14 Å) and 2 Zr at 3.49 Å [1 more As at 3.48 Å]", "Ti": "5 As (1 at 2.50, 2 at 2.65 and 2 at 2.69 Å), 3 Pd (2 at 2.94 and 1 at 2.98 Å), 3 Ni (1 at 3.09 and 2 at 3.14 Å) and 2 Zr at 3.30 and 3.41 Å", "Ni1": "4 As (2 at 2.36, 1 at 2.38 and 1 at 2.49 Å), 2 Ni at 2.62 Å, 3 Zr (1 at 2.73 and 2 at 2.85 Å) and 1 Ti at 3.09 Å [NiAs₄ tetrahedron, angles 104 to 115°]", "Ni2": "4 As (3 at 2.40 and 1 at 2.46 Å), 2 Ni at 2.62 Å, 3 Zr (1 at 2.72 and 2 at 2.83 Å) and 2 Ti at 3.14 Å [NiAs₄ tetrahedron, angles 106 to 115°]", "Pd1": "4 As (1 at 2.50 and 3 at 2.58 Å), 2 Pd at 2.88 Å, 3 Zr (2 at 2.95 and 1 at 3.23 Å) and 1 Ti at 2.98 Å", "Pd2": "4 As (2 at 2.53, 1 at 2.59 and 1 at 2.62 Å), 2 Pd at 2.88 Å, 3 Zr (2 at 2.93 and 1 at 3.14 Å) and 2 Ti at 2.94 Å", "As1": "3 Ni (2 at 2.40 and 1 at 2.49 Å), 1 Ti at 2.50 Å, 1 Pd at 2.50 Å and 2 Zr at 2.85 Å", "As2": "1 Ni at 2.38 Å, 3 Pd (2 at 2.53 and 1 at 2.58 Å) and 3 Zr (2 at 2.71 and 1 at 2.85 Å)", "As3": "1 Ni at 2.40 Å, 3 Pd (2 at 2.58 and 1 at 2.62 Å), 2 Ti at 2.69 Å and 3 Zr (2 at 2.73 and 1 at 2.87 Å)", "As4": "3 Ni (2 at 2.36 and 1 at 2.46 Å), 1 Pd at 2.59 Å, 2 Ti at 2.65 Å and 2 Zr at 2.89 Å"}, "shortest_distances_of_other_pairs_Å": {"Ti–Ti": 3.84}, "lowest_mixture_of_other_formulas": [{"formula": "Zr3Pd4As4", "space_group": "Pm", "share_of_atoms": 0.485, "formation_energy_eV_per_atom": -0.934, "structure_is_from": "OQMD"}, {"formula": "Ti3Ni4As4", "space_group": "Pm", "share_of_atoms": 0.333, "formation_energy_eV_per_atom": -0.76, "structure_is_from": "OQMD"}, {"formula": "Zr2Ni3As3", "space_group": "Pnma", "share_of_atoms": 0.147, "formation_energy_eV_per_atom": -0.861, "structure_is_from": "OQMD"}, {"formula": "Zr2NiAs2", "space_group": "P6_3/mmc", "share_of_atoms": 0.028, "formation_energy_eV_per_atom": -1.142, "structure_is_from": "the Materials Project"}, {"formula": "ZrPd3", "space_group": "P6_3/mmc", "share_of_atoms": 0.007, "formation_energy_eV_per_atom": -0.847, "structure_is_from": "the Materials Project"}], "energy_above_that_mixture_meV_per_atom": 14}, "structure": {"cell": {"a": 6.453, "b": 3.838, "c": 7.374, "beta": 90.78}, "sites": [["Zr", "1a", 0, 0, 0], ["Zr", "1b", 0.0727, 0.5, 0.6113], ["Ti", "1a", 0.5103, 0, 0.1256], ["Ni", "1a", 0.9108, 0, 0.3603], ["Ni", "1b", 0.1547, 0.5, 0.25], ["Pd", "1a", 0.3926, 0, 0.7336], ["Pd", "1b", 0.6892, 0.5, 0.8699], ["As", "1a", 0.2945, 0, 0.4043], ["As", "1a", 0.7821, 0, 0.6618], ["As", "1b", 0.2945, 0.5, 0.9506], ["As", "1b", 0.7751, 0.5, 0.2141]], "relaxed_in": "r²SCAN", "before_relaxation": {"source": "a calculated one from the Open Quantum Materials Database", "space_group": "Pm", "cell": {"a": 6.457, "b": 3.853, "c": 7.428, "beta": 90.57}, "sites": [["Zr", "1a", 0, 0, 0], ["Zr", "1b", 0.0734, 0.5, 0.615], ["Ti", "1a", 0.5103, 0, 0.1257], ["Ni", "1a", 0.9106, 0, 0.3622], ["Ni", "1b", 0.1585, 0.5, 0.2523], ["Pd", "1a", 0.3922, 0, 0.7361], ["Pd", "1b", 0.6899, 0.5, 0.8706], ["As", "1a", 0.299, 0, 0.4073], ["As", "1a", 0.7796, 0, 0.6622], ["As", "1b", 0.2959, 0.5, 0.9527], ["As", "1b", 0.7737, 0.5, 0.2158]]}}, "notes_on_the_results": {"notes": ["Through its 5 As, Zr1 shares edges with 4 Zr, 2 Ti, 3 Ni and 3 Pd, and corners with 4 Ti, 3 Ni and 5 Pd. Through its 5 As, Zr2 shares edges with 4 Zr, 3 Ni and 3 Pd, and corners with 4 Ti, 3 Ni and 5 Pd. Through its 5 As, Ti shares edges with 2 Zr, 2 Ti, 3 Ni and 3 Pd, and corners with 8 Zr, 5 Ni and 3 Pd. Through its 4 As, Ni1 shares edges with 3 Zr, 1 Ti and 2 Ni, and corners with 3 Zr, 3 Ti, 2 Ni (Ni–As–Ni 109°) and 6 Pd. Through its 4 As, Ni2 shares edges with 3 Zr, 2 Ti and 2 Ni, and corners with 3 Zr, 2 Ti, 2 Ni (Ni–As–Ni 106°) and 6 Pd. Through its 4 As, Pd1 shares edges with 3 Zr, 1 Ti and 2 Pd, and corners with 5 Zr, 3 Ti, 6 Ni and 2 Pd (Pd–As–Pd 96°). Through its 4 As, Pd2 shares edges with 3 Zr, 2 Ti and 2 Pd, and corners with 5 Zr, 6 Ni and 2 Pd (Pd–As–Pd 98°).", "No lower state came from starting with parallel or opposed spins.", "It has no gap, as the valence and conduction bands overlap, by at least 0.22 eV."]}, "run_times": {"relaxation_and_ground_state": ["The learned potential PET-OMat, first guess at the structure, which DFT may not use (11 atoms): 8 s on 4 vCPUs (AMD EPYC).", "r²SCAN single point, 3 runs (11 atoms): from 29 s to 37 s (both of those: 192 k-points, light settings) on 4 vCPUs (AMD EPYC), summing to 96 s.", "r²SCAN single point, 8 runs: from 16 s (11 atoms, 192 k-points, spin-polarised, light settings) to 52 s (22 atoms, 96 k-points, spin-polarised, light settings) on 16 vCPUs (AMD EPYC), summing to 4.4 min.", "r²SCAN relaxation (11 atoms, 210 k-points, 5 steps): 24 s on 16 vCPUs (AMD EPYC).", "r²SCAN single point with band energies, 3 runs (11 atoms, 240 k-points): from 13 s (bands at 50 k-points) to 94 s (bands at 1,109 k-points) on 16 vCPUs (AMD EPYC), summing to 2.4 min.", "r²SCAN single point with band energies (11 atoms, 240 k-points, bands at 10 k-points): 44 s on 4 vCPUs (AMD EPYC).", "Together these used 2.1 vCPU-hours."]}}